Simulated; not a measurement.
{"formula": "LiYbSe2", "space_group": "P6_3/mmc", "property": "magnetic ground state among collinear orders", "method": {"name": "r²SCAN", "program": "dft", "known_error": "On compounds of Ce, Yb and the actinides in our tests, it told rightly whether a magnet has a net moment or is an antiferromagnet in 29 of 41, and gave moments to 30 of 43 that have no magnetic order. Its competing phases and elements may have used any of our builds. Put on one zero, their energies agreed within 0.13 meV per atom in nine of ten, but about one magnetic run in fifty ended in another state."}, "notes": ["The moments are spins alone, and a site's is that within a sphere whose radius is about 0.4 of its atom's shortest bond.", "The values with spin–orbit coupling rest on a further run, with no atom moved and the spins started along c. All the others leave it out.", "r²SCAN binds trivalent Yb too weakly, by about 0.6 eV for each Yb atom beyond its usual error, and divalent YbCl₂ by 0.4, in our tests against measurement. It also puts Yb's filled 4f levels too high, which narrows the gap of a compound of divalent Yb or closes it.", "r²SCAN can give a metal moments that are too large, or that the real one lacks, and can choose the wrong order."], "caution": "Some of these results are doubtful; see the notes after them.", "values": {"magnetic_order": "antiferromagnetic", "kind_of_order_is_decided_in_this_method": true, "net_moment_μB_per_formula_unit": 0.0, "site_moments_μB": {"Yb": [0.64, -0.64]}, "with_spin_orbit": {"sizes_of_spin_moments_μB": {"Yb": 0.56}}, "without_it_on_the_same_k_points": {"sizes_of_spin_moments_μB": {"Yb": 0.64}}, "list_of_orders": [{"order": "the ground state's order (spins opposed in 2/3 of the Yb–Yb pairs at 4.04 Å, all at 6.62 Å and 2/3 at 7.00 Å)", "energy_meV_per_magnetic_atom": -21}, {"order": "spins opposed in 2/3 of the Yb–Yb pairs at 4.04 Å, all at 6.62 Å and 1/3 at 7.00 Å", "energy_meV_per_magnetic_atom": -21}, {"order": "spins opposed in none of the Yb–Yb pairs at 4.04 Å, all at 6.62 Å and none at 7.00 Å", "energy_meV_per_magnetic_atom": -14.3}, {"order": "spins opposed in 2/3 of the Yb–Yb pairs at 4.04 Å, half at 6.62 Å and 2/3 at 7.00 Å", "energy_meV_per_magnetic_atom": -12.5}, {"order": "parallel spins", "energy_meV_per_magnetic_atom": 0}]}, "structure": {"cell": {"a": 4.046, "c": 13.193}, "sites": [["Li", "2c", "1/3", "2/3", 0.25], ["Yb", "2a", 0, 0, 0], ["Se", "4f", "1/3", "2/3", 0.6202]], "relaxed_in": "r²SCAN", "starting_structure": "a guess, made by putting other elements into another crystal's structure, and relaxing or resizing it with learned potentials"}, "ground_state": {"method": "r²SCAN", "program": "dft", "energy_above_hull_meV_per_atom": 82}, "notes_on_the_results": {"notes": ["By their coarse meshes of k-points, the list's energies can be several meV off.", "Another structure of this formula, one built by analogy with a form of LiErSe₂, in space group R-3m, lies 42 meV per atom below the crystal.", "Spins are opposed in 2/3 of the Yb–Yb pairs at 4.05 Å. The spins form alternating (102) layers, 3.1 Å apart.", "This is the lowest state found from 13 collinear starts. The list's distances and energies, per Yb, are from rougher runs with fewer k-points, on the structure relaxed from parallel spins. With the two compared states relaxed and with the full k-points, this state lies 18.0 meV per Yb below parallel spins. The list leaves out further states, from −10.1 up.", "With an open 4f shell on Yb, the crystal may really have a gap: in our tests r²SCAN left none in NaYbS₂, to which HSE06 gave 2.2 eV."]}}